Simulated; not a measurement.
{"material": "A free film of monoclinic (P2₁/c) ZrO2 with (010) faces, 6 layers of cations thick, at its crystal's own lattice, with 1 × (O added as a peroxide) on each face of the cell", "series": ["A free film of monoclinic (P2₁/c) ZrO2 with (010) faces, 6 layers of cations thick, at its crystal's own lattice, with both faces ended alike. What changes is the ending.", "A free film of ZrO2 with faces that come from the fluorite cube's {100}, 6 layers of cations thick, at its crystal's own lattice, with 1 × (O added as a peroxide) on each face of the cell. What changes is the phase and its face.", "A free film of a compound in the phase monoclinic (P2₁/c) with (010) faces, 6 layers of cations thick, at its crystal's own lattice, with 1 × (O added as a peroxide) on each face of the cell. What changes is the compound.", "A free film of monoclinic (P2₁/c) ZrO2 with (010) faces, 6 layers of cations thick, at its crystal's own lattice, with n × (O added as a peroxide) on each face of the cell. What changes is the number n."], "method": "Plane-wave PAW DFT in VASP 6.6.1, with static nuclei and a 600 eV cutoff, on a neutral periodic film of Zr12O26 with 14 Å of vacuum and a dipole correction. It was cut from the crystal's r²SCAN+rVV10 structure (indexed on a cell of 5.130, 5.234 and 5.291 Å at 90.0°, 99.1° and 90.0°), with a face of 5.130 × 5.291 Å at 80.9°. Energies are on a 2×2 k-mesh that is shifted off Γ. Levels are on a 2×2 one with Γ, which can miss a band's edge, and so are HSE06's energies, as differences from r²SCAN+rVV10's. One-shot HSE06 is HSE06's energy and levels on r²SCAN+rVV10's orbitals, without self-consistency. There is no vibrational energy, substrate or electrode. The learned potential PET-MAD, with an electrostatic term of ours, relaxed 381 arrangements of a face on 1 cut of the crystal, with the inside held, and then 38 whole films. With its steps, r²SCAN+rVV10 relaxed 1 structure. No larger cell was searched, and no other phase unless the film fell into it. Every atom was free, with no symmetry. The other functionals' values are single points on that structure and on its crystal's. By our own marks, a film keeps its phase if at most a twentieth of its middle layers' bonds break, as few are new, and as vectors they lie within 0.42 Å of the crystal's on average. A bond that moves by over 1.2 Å counts as broken.", "known_errors": ["We have no measured energy for this sort of ending.", "The crystals' ionisation energies in HSE06, one-shot or self-consistent, against 9 from photoemission on oxides and GaN: 7% off on average (our mark is 10%), and 3 are too large in size; the changes between them are 71% off (mark 50%), and 24 of 27 go the right way. This missed our marks.", "A search with twice the effort, from another seed, found a lower form, by over 0.02 J/m², in 3 of 34 films with an ending or moved ions that keep their phase. The largest gain was 0.09 J/m², or 8% of their mean surface energy.", "The records give the forms so found, but a film with no such start may have missed as much.", "In PBEsol, Quantum ESPRESSO's energies for each area differ from VASP's by 1.1% on average, in 82 of our bare films.", "On average over the 319 of our bare ZrO2 films that had both, one-shot HSE06 differs from self-consistent HSE06 by 0.2% in the energy for each area, +0.05 eV (+0.6%) in the ionisation energy and +0.12 eV (+2.4%) in the gap."], "thickness_at_the_crystal's_density_nm": 1.57, "r²SCAN+rVV10_phase": "Of the 42 bonds that its middle has as cut, it has broken 2, and it has made 0 new. As vectors they lie 0.28 Å from the crystal's. The coordination there is 6.6. So it keeps its phase.", "energies": {"about": "The film's energy over that of its crystal and the gases, for the area of its two faces, so it's their mean. The cell takes up 1 O2, as free molecules at 0 K.", "surface_energy_J_per_m2": {"r²SCAN+rVV10": 1.494, "r²SCAN": 1.349, "PBEsol": 1.191, "LDA": 1.26, "one-shot HSE06": 1.348, "HSE06": 1.341, "spread_as_percent_of_the_main_value": 20}, "the_compound's_usual_phase": "monoclinic (P2₁/c)", "the_film's_energy_over_that_phase's_crystal_and_the_gases_meV_per_cation": {"r²SCAN+rVV10": 416.4, "r²SCAN": 376.1, "PBEsol": 332.1, "LDA": 351.2, "one-shot HSE06": 375.7, "HSE06": 373.8}, "coverage": "3.73 × (O added as a peroxide) per nm²", "energy_of_the_change_from_the_bare_film_eV": {"for": "each (O added as a peroxide)", "r²SCAN+rVV10": -0.181, "r²SCAN": -0.065, "PBEsol": -0.234, "LDA": -0.536, "one-shot HSE06": 0.088, "HSE06": 0.074, "methods_agree_on_the_sign": "no"}}, "r²SCAN+rVV10_stress": {"about": "The film's stress beyond its crystal's, as the mean of its two faces. It's positive where a face would shrink, and x is along the cell's first axis.", "surface_stress_N_per_m": {"xx": 0.62, "yy": 4.83, "xy": 0.07}}, "levels_eV": {"the_top's_vacuum_over_the_bottom's": {"r²SCAN+rVV10": 0.0, "r²SCAN": 0.0, "PBEsol": 0.0, "LDA": 0.0, "HSE06": 0.0}, "about_the_edges": "Against the vacuum beside each face. The film's own edges are its last filled and first empty levels, wherever in the film they lie. The crystal's edges are those of the bulk, placed by the mean potential at the middle layers' cations, so they leave out surface states and confinement.", "the_film's_own_edges": {"r²SCAN+rVV10": {"top": {"ionisation_energy": 7.92, "electron_affinity": 4.12}, "bottom": {"ionisation_energy": 7.92, "electron_affinity": 4.12}, "gap": 3.8}, "one-shot HSE06": {"top": {"ionisation_energy": 8.81, "electron_affinity": 3.66}, "bottom": {"ionisation_energy": 8.81, "electron_affinity": 3.65}, "gap": 5.16}, "HSE06": {"top": {"ionisation_energy": 8.83, "electron_affinity": 3.79}, "bottom": {"ionisation_energy": 8.83, "electron_affinity": 3.78}, "gap": 5.05}}, "the_crystal's_edges": {"r²SCAN+rVV10": {"top": {"ionisation_energy": 8.1, "electron_affinity": 3.95}, "bottom": {"ionisation_energy": 8.1, "electron_affinity": 3.95}, "gap": 4.14}, "one-shot HSE06": {"top": {"ionisation_energy": 8.83, "electron_affinity": 3.52}, "bottom": {"ionisation_energy": 8.83, "electron_affinity": 3.51}, "gap": 5.31}, "HSE06": {"top": {"ionisation_energy": 8.85, "electron_affinity": 3.63}, "bottom": {"ionisation_energy": 8.85, "electron_affinity": 3.63}, "gap": 5.22}}, "change_in_the_crystal's_ionisation_energy_from_the_bare_film_as_the_faces'_mean": {"r²SCAN+rVV10": 0.02, "one-shot HSE06": 0.02, "HSE06": 0.02, "methods_agree_on_the_sign": "too close to tell"}, "a_triplet's_energy_over_this_state_in_r²SCAN+rVV10": "about 4.2. "}, "r²SCAN+rVV10_structure": {"about": "Coordinations are Hoppe's effective ones, with their weighted bond lengths. An anion's charge is Bader's, with its hydrogens'. A face's anions are those down to 1.2 Å under its outer layer of cations.", "space_group_within_0.05_A": "Pc", "its_cut_leaves_two_like_faces": true, "the_crystal": {"coordination": 6.7, "bond_A": 2.143, "bader_charge_e": 2.67, "anions": ["4 O on 3 cations at 2.10 Å, -1.31 e", "4 O on 4 cations at 2.21 Å, -1.36 e"]}, "layers_of_cations_from_the_top": {"coordination": [6.6, 6.6, 6.6, 6.6, 6.6, 6.6], "bond_A": [2.146, 2.15, 2.136, 2.136, 2.15, 2.146], "bader_charge_e": [2.63, 2.67, 2.67, 2.67, 2.67, 2.63]}, "spacings_between_them_A": [2.393, 2.663, 2.6, 2.663, 2.393], "their_changes_from_the_crystal's_percent": [-8.5, 1.8, -0.6, 1.8, -8.5], "each_face's_anions_and_any_foreign_ones_inside": {"top": ["1 O on 2 cations at 1.98 Å, -1.22 e", "2 O on 4 cations at 2.22 Å, -1.36 e", "2 O of a peroxide on 2 cations at 2.18 Å, -0.66 e"], "bottom": ["1 O on 2 cations at 1.98 Å, -1.22 e", "2 O on 4 cations at 2.22 Å, -1.36 e", "2 O of a peroxide on 2 cations at 2.18 Å, -0.66 e"]}, "cell_A": [[5.13, 0.0, 0.0], [0.84, 5.224, 0.0], [0.0, 0.0, 29.0]], "fractional_positions": {"O": "0.5903 0.5946 0.7581; 0.3965 0.4140 0.7577; 0.9959 0.0001 0.7560; 0.9957 0.5041 0.6902; 0.4952 0.0020 0.6891; 0.5046 0.4990 0.6674; 0.9930 0.0177 0.6665; 0.0951 0.6188 0.6046; 0.5341 0.0291 0.5964; 0.6026 0.5446 0.5804; 0.0542 0.1485 0.5785; 0.9315 0.8566 0.5152; 0.4411 0.0410 0.5027; 0.4411 0.5410 0.4973; 0.9315 0.3566 0.4848; 0.0542 0.6485 0.4215; 0.6026 0.0445 0.4196; 0.5341 0.5291 0.4036; 0.0951 0.1187 0.3954; 0.9930 0.5176 0.3335; 0.5046 0.9989 0.3326; 0.4952 0.5019 0.3109; 0.9957 0.0041 0.3098; 0.9959 0.5000 0.2440; 0.3965 0.9139 0.2423; 0.5904 0.0945 0.2419", "Zr": "0.7478 0.2505 0.7194; 0.2433 0.7576 0.7190; 0.7436 0.7424 0.6370; 0.2410 0.2636 0.6363; 0.2799 0.8057 0.5524; 0.7240 0.2361 0.5373; 0.7241 0.7360 0.4627; 0.2799 0.3057 0.4476; 0.2411 0.7636 0.3637; 0.7436 0.2424 0.3630; 0.2433 0.2575 0.2810; 0.7478 0.7504 0.2806"}}, "run_times": ["a crystal's r²SCAN+rVV10 relaxation in VASP, with steps from PET-MAD, 10 runs (12 to 24 atoms): 274 to 1,537 s each on 16 vCPUs (AMD EPYC, Intel Xeon).", "a search of the faces with the learned potential PET-MAD, 5 runs (36 to 38 atoms): 91 to 183 s each on 16 vCPUs (AMD EPYC, Intel Xeon).", "a film's r²SCAN+rVV10 relaxation in VASP, with steps from PET-MAD, 2 runs (36 to 38 atoms): 477 to 555 s each on 16 vCPUs (AMD EPYC, Intel Xeon).", "relaxations with the learned potential PET-MAD, 3 runs (36 to 38 atoms): 33 to 42 s each on 8 vCPUs (AMD EPYC, Intel Xeon).", "a film's single points in VASP, in r²SCAN+rVV10, r²SCAN, PBEsol and the LDA, with Bader's charges by critic2, 2 runs (36 to 38 atoms): 473 to 552 s each on 16 vCPUs (AMD EPYC, Intel Xeon).", "a film's r²SCAN+rVV10 single point in VASP, as a triplet (38 atoms): 1,598 s on 16 vCPUs (Intel Xeon).", "a film's one-shot HSE06 single point in VASP, after one in r²SCAN+rVV10, 2 runs (36 to 38 atoms): 326 to 327 s each on 16 vCPUs (AMD EPYC).", "a film's HSE06 single point in VASP, after one in r²SCAN+rVV10, 2 runs (36 to 38 atoms): 2,090 to 3,098 s each on 32 vCPUs (AMD EPYC).", "a crystal's single points in VASP, in r²SCAN+rVV10, r²SCAN, PBEsol and the LDA, with Bader's charges by critic2 (12 atoms): 173 s on 8 vCPUs (AMD EPYC).", "a crystal's one-shot HSE06 single point in VASP, after one in r²SCAN+rVV10, 2 runs (12 atoms): 112 to 197 s each on 8 vCPUs (AMD EPYC).", "a crystal's HSE06 single point in VASP, after one in r²SCAN+rVV10 (12 atoms): 1,066 s on 16 vCPUs (AMD EPYC).", "a crystal's single points in VASP, in r²SCAN+rVV10, r²SCAN, PBEsol and the LDA, with Bader's charges by critic2 (12 atoms): 179 s on 16 vCPUs (AMD EPYC).", "a crystal's HSE06 single point in VASP, after one in r²SCAN+rVV10 (12 atoms): 1,148 s on 32 vCPUs (AMD EPYC).", "a crystal's r²SCAN+rVV10 relaxation in VASP, with steps from PET-MAD, 2 runs (12 atoms): 330 to 446 s each on 8 vCPUs (Intel Xeon).", "a molecule's r²SCAN+rVV10 relaxation in VASP, with steps from PET-MAD, and its single points in the other functionals (2 atoms): 832 s on 16 vCPUs (AMD EPYC)."]}